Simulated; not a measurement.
{"formula": "La6Ru2Ir", "space_group": "C2/m", "property": "Bader charges", "method": {"name": "r²SCAN, with Bader's analysis of the density", "program": "our DFT code", "known_error": "In our tests on over 100 crystals, our DFT code's and VASP's mean charges of an element differed by 0.01 e in the median, and by about 0.3 e at most, in perchlorates, where our DFT code's match a calculation with all the electrons."}, "notes": ["Sites are numbered by element in the order of the structure's list, and are given only where an element's atoms differ by 0.05 e or more.", "A Bader charge is not an oxidation state: in a salt it's usually smaller, and in an alloy it also counts how the atoms share the space.", "Our own script averages the atoms' charges, and gives any maximum of the density on a bond between two like atoms of a non-metal or metalloid to those atoms.", "Electrons between the atoms, as in an electride, count as an atom's unless the density has a maximum there.", "The values leave out spin–orbit coupling."], "caution": "The crystal's structure or ground state is in some doubt; see the notes after the results.", "structure": {"cell": {"a": 6.474, "b": 10.9, "c": 7.316, "beta": 94.75}, "sites": [["La", "4i", 0.23, 0, 0.8432], ["La", "8j", 0.2309, 0.3265, 0.7069], ["Ru", "4g", 0, 0.2392, 0], ["Ir", "2c", 0, 0, 0.5]], "relaxed_in": "r²SCAN", "starting_structure": "a calculated one from the Alexandria database"}, "values": {"mean_charges_e": {"La": 0.89, "Ru": -1.58, "Ir": -2.15}, "charges_of_unlike_sites_e": {"La1": 1.11, "La2": 0.77}, "mean_basin_volumes_Å3": {"La": 27.8, "Ru": 27.2, "Ir": 36.3}}, "ground_state": {"method": "r²SCAN", "program": "our DFT code", "energy_above_hull_meV_per_atom": 101, "magnetic_order": "ferromagnetic", "kind_of_order_is_decided_in_this_method": false}, "notes_on_the_results": {"notes": ["The remaining notes are on the crystal's structure and ground state.", "The magnetic order is undecided, since the lowest states are too close to rank with confidence. DFT often gives a metal weak moments that the real one lacks, so this one's may not be real."]}, "run_times": {"this_property": ["Our DFT code, r²SCAN single point with Bader charges (9 atoms, 360 k-points, spin-polarised): 85 s on 16 vCPUs (AMD EPYC)."]}}